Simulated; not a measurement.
{"formula": "Sr2IrPtZn6", "space_group": "Fm-3m", "property": "electric field gradients and quadrupole couplings", "method": {"name": "r²SCAN", "program": "dft", "known_error": "In our tests on 74 crystals, 83 quadrupole couplings of various elements lay typically 10% from the measured ones, and within 25% four times in five, though small ones can be far off."}, "notes": ["The gradients are for atoms at rest. Vzz is the tensor's principal value of largest size. A coupling is the size of eQVzz/h, for the isotope's tabulated quadrupole moment Q (Stone, IAEA, INDC(NDS)-0833, 2021).", "Spin–orbit coupling is left out, which can move the gradients at and beside Ir and Pt. In our tests it moved some heavy elements' by next to nothing, and Bi's in Bi₂Se₃ by over half."], "structure": {"cell": {"a": 9.629}, "sites": [["Sr", "8c", 0.25, 0.25, 0.25], ["Ir", "4a", 0, 0, 0], ["Pt", "4b", 0.5, 0.5, 0.5], ["Zn", "24e", 0.2489, 0, 0]], "relaxed_in": "r²SCAN", "starting_structure": "a calculated one from the Alexandria database"}, "values": {"sites": {"Sr": {"Vzz_1e21_V_per_m2": 0.0}, "Ir": {"Vzz_1e21_V_per_m2": 0.0}, "Pt": {"Vzz_1e21_V_per_m2": 0.0}, "Zn": {"Vzz_1e21_V_per_m2": -14.9, "asymmetry": 0.0, "Vzz_axis": "along ⟨100⟩ (along its bonds to Ir and Pt)", "isotope": "67Zn", "quadrupole_coupling_size_MHz": 43.8, "highest_NQR_line_MHz": 13.1}}}, "ground_state": {"method": "r²SCAN", "program": "dft", "energy_above_hull_meV_per_atom": 51, "magnetic_order": "none"}, "notes_on_the_results": {"notes": ["Among the atoms of Zn, Vzz lies along 3 different directions."]}, "run_times": {"this_property": ["r²SCAN single point with electric field gradients (10 atoms, 12×12×12 k-mesh): 8 s on 16 vCPUs (AMD EPYC).", "r²SCAN single point with electric field gradients (10 atoms, 1,024 k-points): 20 s on 4 vCPUs (AMD EPYC).", "Together these used 3.5 vCPU-minutes."]}}